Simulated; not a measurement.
{"title": "Diffusion of Ag through Al₃Sc, by Al vacancies", "series": ["Ag in intermetallic compounds, on a host atom's site", "Guests in Al₃Sc, on the Al site"], "method": "Plane-wave PAW DFT in our DFT code, in a neutral periodic cell of the ideal crystal, of fixed size, at 0 K, with no zero-point energy or spin–orbit coupling. The learned potential PET-OMat-S 1.0 proposed starting structures, and gives none of the values. r²SCAN relaxed them with quicker settings: a 2×2×2 k-mesh, a smearing of 0.2 eV, coarser grids, larger cores for a host's late metals, and plane waves that fade out around 390 eV. r²SCAN's energies are single points at those structures, on a 6×6×6 mesh (interpolated from a coarser one) with that cutoff at 450 eV and a search for lower electronic and magnetic states, and are extrapolated from a smearing of 0.1 eV to none. PBEsol, RPBE and optB86b-vdW gave single points on the coarse mesh, with spin only where r²SCAN has moments and with those structures stretched to each one's own lattice, and take r²SCAN's correction for the mesh.", "search": "The potential found 13 forms and tried 32 paths between them. r²SCAN then made 13 relaxations, screened the saddles that could matter by single points, and made 5 climbing-image elastic bands, from bent starts. No saddle's vibrations were calculated. The search allows one vacancy, within 5.3 Å of the guest, and at most one host atom on a wrong site, so it leaves out clusters of vacancies. This is diffusion through the perfect lattice, while in a real film grain boundaries are often much faster.", "definitions": "The migration barrier is the highest saddle of the lowest path found on which the guest can travel without end, over the defect's lowest form. The pair has to travel as a whole, so the vacancy must also get round the guest, or leave it and come back. A binding energy is positive where the two attract. The activation energies are the highest saddle over the lone guest on its site, with and without the cost of making the vacancy, and hold at low temperature while few guests are paired. But where a vacancy costs less than the binding energy, most guests on these sites are paired in equilibrium, so the one with equilibrium vacancies counts from the pair, and equals the migration barrier. Clusters aren't allowed for. A guest that prefers another sort of site has to pay that difference too. A removed host atom goes to a reservoir at either of two limits. Each is where the host meets that pure element (face-centred cubic Al; hexagonal close-packed Sc) or, if that comes first, where the other element's vacancies cost nothing. Each method has its own limits, which are named as in r²SCAN. These are outer bounds, which ignore antisites, the host's other compounds and any that the guest would form. A relaxation volume is by how much the defect would swell a free crystal, and directions are on the conventional cell's three axes.", "known_errors": "Against measurements, the main method's activation energies with equilibrium vacancies, taken at a pure element's chemical potential or midway between the two and not at these records' narrower limits, were 51% off on average (2.25 eV, and at worst 101% too high, for Mo in MoSi₂) for 10 cases in TiC, ZrC, NbC, NiAl, MoSi₂, TiSi₂, CoSi₂ and TiN, and 9 were too high. That misses our mark for the values. The other functionals erred alike. The cell's size and the search's limits explain a part. The rest, which wasn't tested, is probably that real samples are off stoichiometry, and diffuse by clusters of defects or along boundaries. So diffusion in a real film may be many decades faster. The barrier wasn't checked apart from the other terms. In tests, a final mesh 1.6 times as dense moved 9 barriers by 0.01 eV on average (0.4% of their size, and 0.03 eV at most), and 21 vacancies' formation energies by 0.03 eV on average (1.4% of their size, and 0.13 eV at most). Cells of twice the size moved 14 barriers by 0.09 eV on average (3.0% of their size, and 0.39 eV at most), and 12 vacancies' formation energies by 0.07 eV on average (2.3% of their size, and 0.29 eV at most). VASP in our DFT code's place moved 7 barriers by 0.01 eV on average (0.3% of their size, and 0.02 eV at most), and 4 vacancies' formation energies by 0.01 eV on average (0.3% of their size, and 0.02 eV at most). The search can miss a lower path or form. Of 53 routes that a test searched again, twice as hard and with other potentials, 4 ended with a saddle or a resting form over 0.1 eV lower, and 2 with one that much higher, by up to 23% of the barrier. Binding energies are less sure in proportion. The denser mesh moved 7 of them by 0.03 eV on average (9% of their size, and 0.06 eV at most), and the larger cells moved 10 by 0.04 eV (10%, and 0.14 eV at most).", "host": {"name": "Al₃Sc", "structure": "Cu₃Au type", "space_group": "Pm-3m (221)", "r²SCAN lattice constants, Å": [4.087, 4.087, 4.087], "r²SCAN bulk modulus, GPa": 94, "supercell": "108 sites, at least 12.26 Å from their images", "formation energy, eV per atom": {"r²SCAN": -0.49, "PBEsol": -0.47, "RPBE": -0.44, "optB86b-vdW": -0.48}, "r²SCAN mean Bader charges, e": {"Al": -0.42, "Sc": 1.26}, "r²SCAN chemical potentials, in eV from the pure elements'": {"Al-rich": {"Al": 0.0, "Sc": -1.96}, "Sc-rich": {"Al": -0.65, "Sc": 0.0}}}, "values": {"migration barrier, eV": {"r²SCAN": 1.09, "PBEsol": 1.09, "RPBE": 0.94, "optB86b-vdW": 1.02}, "vacancy's formation energy, eV": {"against pure Al": {"r²SCAN": 1.51, "PBEsol": 1.57, "RPBE": 1.35, "optB86b-vdW": 1.45}, "Al-rich": {"r²SCAN": 1.51, "PBEsol": 1.57, "RPBE": 1.35, "optB86b-vdW": 1.45}, "Sc-rich": {"r²SCAN": 0.86, "PBEsol": 0.94, "RPBE": 0.76, "optB86b-vdW": 0.81}}, "activation energy with equilibrium vacancies, eV": {"Al-rich": {"r²SCAN": 2.68, "PBEsol": 2.74, "RPBE": 2.36, "optB86b-vdW": 2.56}, "Sc-rich": {"r²SCAN": 2.03, "PBEsol": 2.11, "RPBE": 1.78, "optB86b-vdW": 1.92}}, "binding energy of the lowest pair, eV": {"r²SCAN": -0.08, "PBEsol": -0.08, "RPBE": -0.07, "optB86b-vdW": -0.09}, "activation energy at a fixed concentration of vacancies, eV": {"r²SCAN": 1.17, "PBEsol": 1.17, "RPBE": 1.02, "optB86b-vdW": 1.1}, "r²SCAN binding energy of a pair 5.01 Å apart, eV": -0.08, "the path's highest hop that moves the guest": {"in which": "the guest moves 2.9 Å", "its top over the lowest pair, eV": {"r²SCAN": 1.05, "PBEsol": 1.09, "RPBE": 0.9, "optB86b-vdW": 1.02}}, "directions": "That barrier is for travel in all three dimensions.", "agreement": "r²SCAN, PBEsol, RPBE and optB86b-vdW put the migration barrier from 0.94 to 1.09 eV, a spread of 14% of r²SCAN's value."}, "rates": {"about": "Each is log₁₀ of a rate in s⁻¹, as ν exp(−E/kT) with that functional's energy. ν is 4.9 THz, the frequency in a sine-shaped well of the limiting hop's r²SCAN height, length and mass. That leaves out the entropy and the number of equivalent hops, which can add two or more decades, and an error of 0.1 eV is 0.75 decades at 400 °C.", "one pair's passages over the highest saddle": {"100 °C": {"r²SCAN": -2.0, "PBEsol": -2.0, "RPBE": -0.0, "optB86b-vdW": -1.0}, "400 °C": {"r²SCAN": 4.5, "PBEsol": 4.5, "RPBE": 5.6, "optB86b-vdW": 5.1}, "800 °C": {"r²SCAN": 7.6, "PBEsol": 7.6, "RPBE": 8.3, "optB86b-vdW": 7.9}}}, "the lowest form, in r²SCAN": {"form": "The guest is on a site of Al, 0.01 Å from its centre. Empty site: Al (5.0 Å from the guest).", "guest's nearest atoms' distances, Å": {"Al": [2.85, 2.86, 2.86, 2.86, 2.86, 2.86, 2.87, 2.89], "Sc": [2.95, 2.95, 2.95, 2.95]}, "guest's Bader charge, e": -1.29, "guest's Bader volume, Å³": 23.0, "guest's moment, μB": 0.0, "relaxation volume, Å³": 1.3, "atoms around the guest (x y z from it, Å)": "Al 0.01 2.01 2.02; Al -2.03 0.00 -2.01; Al 0.00 2.03 -2.01; Al 0.00 -2.03 -2.01; Al 2.04 0.00 -2.01; Al -2.03 0.00 2.02; Al 0.03 -2.03 2.02; Al 2.06 -0.01 2.03; Sc -2.08 -2.08 0.01; Sc 2.09 -2.08 0.01; Sc -2.08 2.09 0.01; Sc 2.09 2.09 0.01"}, "the highest saddle, in r²SCAN": {"on a hop in which": "an atom of Al moves 2.84 Å", "that atom's nearest atoms' distances, Å": {"Al": [2.54, 2.54, 2.96, 2.97], "Sc": [2.76, 2.76]}, "guest's nearest atoms' distances, Å": {"Al": [2.82, 2.84, 2.85, 2.85, 2.85, 2.87, 2.87], "Sc": [2.93, 2.94, 2.94, 2.95]}, "guest's Bader charge, e": -1.27, "guest's Bader volume, Å³": 24.1, "guest's moment, μB": 0.0, "relaxation volume, Å³": 4.9, "atoms around the guest (x y z from it, Å)": "Al 0.09 -1.96 2.03; Al 0.03 1.98 2.04; Al 0.01 2.03 -1.99; Al -2.03 0.00 -2.00; Al 2.02 0.00 -2.01; Al -0.01 -2.04 -2.01; Al -2.02 0.00 2.04; Sc -2.07 -2.08 0.03; Sc 2.10 2.05 0.03; Sc -2.07 2.08 0.02; Sc 2.08 -2.10 -0.07"}, "path": {"about": "Energies here are r²SCAN's with the quicker settings, over form A, which is the lowest with the final ones. These hops can be repeated without end, and each round advances the guest by 2.36 Å along [1 1 -1] on average.", "forms": {"A": {"energy, eV": 0.0, "form": "The guest is on a site of Al, 0.01 Å from its centre. Empty site: Al (5.0 Å from the guest)."}, "B": {"energy, eV": 0.07, "form": "The guest is on a site of Al, 0.04 Å from its centre. Empty site: Al (4.1 Å from the guest)."}, "C": {"energy, eV": 0.05, "form": "The guest is on a site of Al, 0.01 Å from its centre. Empty site: Al (2.9 Å from the guest)."}}, "hops": [{"from": "A", "to": "B", "in which": "an atom of Al moves 2.83 Å", "top, eV": 1.09}, {"from": "B", "to": "A", "in which": "an atom of Al moves 2.83 Å", "top, eV": 1.09}, {"from": "A", "to": "C", "in which": "an atom of Al moves 2.84 Å", "top, eV": 1.09}, {"from": "C", "to": "C", "in which": "the guest moves 2.9 Å", "top, eV": 1.08}, {"from": "C", "to": "C", "in which": "an atom of Al moves 2.77 Å", "top, eV": 0.94}, {"from": "C", "to": "A", "in which": "an atom of Al moves 2.84 Å", "top, eV": 1.09}]}, "run_times": ["r²SCAN relaxation of the perfect supercell, in our DFT code (108 atoms): 33 s on 16 vCPUs (AMD EPYC).", "r²SCAN single points at the full cutoff, on the fine mesh with a search for lower electronic states, and on the coarse mesh, in our DFT code, 10 runs (107 to 108 atoms): 338 to 625 s each on 16 vCPUs (AMD EPYC, Intel Xeon).", "single points in PBEsol, RPBE, optB86b-vdW, in our DFT code, 4 runs (107 to 108 atoms): 67 to 823 s each on 8 vCPUs (AMD EPYC, Intel Xeon).", "relaxations of a reference crystal or molecule in each functional, in our DFT code, 8 runs (2 to 4 atoms): 5 to 20 s each on 8 vCPUs (AMD EPYC).", "a search for forms and paths with the learned potential PET-OMat-S 1.0, which only proposes structures (107 atoms): 194 s on 8 vCPUs (AMD EPYC).", "a stretch of the search for the lowest path, which is many r²SCAN relaxations and elastic bands, in our DFT code (107 atoms): 1,242 s on 16 vCPUs (Intel Xeon).", "a search for single sites' forms with the learned potential PET-OMat-S 1.0, which only proposes structures, 2 runs (107 to 108 atoms): 40 to 114 s each on 4 vCPUs (AMD EPYC, Intel Xeon).", "r²SCAN relaxations of one site, in our DFT code, 2 runs (107 to 108 atoms): 55 to 89 s each on 8 vCPUs (AMD EPYC)."]}